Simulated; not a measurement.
{"formula": "CsAu3Ga2", "space_group": "Pnma", "property": "electric field gradients and quadrupole couplings", "method": {"name": "r²SCAN", "program": "dft", "known_error": "These runs use's own PAW data, which differ from the ground state's."}, "notes": ["The gradients are for atoms at rest. Vzz is the tensor's principal value of largest size. A coupling is the size of eQVzz/h, for the isotope's tabulated quadrupole moment Q (Stone, IAEA, INDC(NDS)-0833, 2021). A site's number counts its element's sites in the structure's order.", "Spin–orbit coupling is left out, which can move the gradients at and beside Au. In our tests it moved some heavy elements' by next to nothing, and Bi's in Bi₂Se₃ by over half."], "caution": "Some of these results are doubtful; see the notes after them.", "structure": {"cell": {"a": 13.529, "b": 5.705, "c": 7.127}, "sites": [["Cs", "4c", 0.0697, 0.25, 0.0908], ["Au", "4c", 0.2826, 0.25, 0.3779], ["Au", "4c", 0.2902, 0.25, 0.7895], ["Au", "4c", 0.4971, 0.25, 0.9286], ["Ga", "8d", 0.1559, 0.5036, 0.5918]], "relaxed_in": "r²SCAN", "starting_structure": "a measured one from the Crystallography Open Database"}, "values": {"sites": {"Cs": {"Vzz_1e21_V_per_m2": -7.45, "asymmetry": 0.22, "isotope": "133Cs", "quadrupole_coupling_size_MHz": 0.618, "highest_NQR_line_MHz": 0.132}, "Au1": {"Vzz_1e21_V_per_m2": 33.1, "asymmetry": 0.55, "Vzz_axis": "at 87° to its shortest bond (to Ga)", "isotope": "197Au", "quadrupole_coupling_size_MHz": 437, "highest_NQR_line_MHz": 230}, "Au2": {"Vzz_1e21_V_per_m2": 18.9, "asymmetry": 0.8, "Vzz_axis": "at 77° to its shortest bond (to Ga)", "isotope": "197Au", "quadrupole_coupling_size_MHz": 250, "highest_NQR_line_MHz": 138}, "Au3": {"Vzz_1e21_V_per_m2": 27.1, "asymmetry": 0.24, "Vzz_axis": "at 88° to its shortest bond (to Ga)", "isotope": "197Au", "quadrupole_coupling_size_MHz": 359, "highest_NQR_line_MHz": 181}, "Ga": {"Vzz_1e21_V_per_m2": -2.83, "asymmetry": 0.94, "isotope": "69Ga", "quadrupole_coupling_size_MHz": 11.7, "highest_NQR_line_MHz": 6.67}}}, "ground_state": {"method": "r²SCAN", "program": "dft", "energy_above_hull_meV_per_atom": 0, "magnetic_order": "none"}, "notes_on_the_results": {"notes": ["By Löwdin's projections in the DFT code, Au1's d orbitals hold 9.63 electrons, and dxy + dx²−y² − (dxz + dyz)/2 − dz² is −0.11, with z along the axis of Vzz; Au2's d orbitals hold 9.65 electrons, and dxy + dx²−y² − (dxz + dyz)/2 − dz² is −0.08, with z along the axis of Vzz; Au3's d orbitals hold 9.64 electrons, and dxy + dx²−y² − (dxz + dyz)/2 − dz² is −0.10, with z along the axis of Vzz. These counts move charge from anions to cations, so they compare only between sites with like neighbours, and to about 0.03 electron. A positive imbalance makes Vzz more positive, but uneven p orbitals, which aren't counted, often outweigh it.", "The gradient at Au1, Au2 and Au3 is less sure than the known error says. Those of linear gold(I) were 11 to 38% too small, and those of square-planar gold(III) up to 1.9 mm/s off, most of all where the measured one is near zero.", "At Cs and Ga, a coarser mesh of k-points may change the gradient by up to a quarter, or by 0.04 × 10²¹ V/m² where it is small.", "Where the asymmetry is near 1, Vzz's sign and axis say little."]}, "run_times": {"this_property": ["r²SCAN single point with electric field gradients (24 atoms, 360 k-points): 57 s on 16 vCPUs (Intel Xeon).", "r²SCAN single point with electric field gradients on a coarser k-mesh as a check (24 atoms, 168 k-points): 3.4 min on 4 vCPUs (Intel Xeon).", "r²SCAN single point (24 atoms, 168 k-points): 51 s on 16 vCPUs (AMD EPYC).", "Together these used 42 vCPU-minutes."]}}